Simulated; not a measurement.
{"formula": "MgFe4Ge6", "space_group": "I-42m", "property": "Bader charges", "method": {"name": "r²SCAN, with Bader's analysis of the density", "program": "our DFT code", "known_error": "In our tests on over 100 crystals, our DFT code's and VASP's mean charges of an element differed by 0.01 e in the median, and by about 0.3 e at most, in perchlorates, where our DFT code's match a calculation with all the electrons."}, "notes": ["Sites are numbered by element in the order of the structure's list, and are given only where an element's atoms differ by 0.05 e or more.", "A Bader charge is not an oxidation state: in a salt it's usually smaller, and in an alloy it also counts how the atoms share the space.", "Our own script averages the atoms' charges, and gives any maximum of the density on a bond between two like atoms of a non-metal or metalloid to those atoms.", "Electrons between the atoms, as in an electride, count as an atom's unless the density has a maximum there.", "The remaining notes are on the crystal's structure and ground state.", "r²SCAN puts the magnetic metals Cr, Fe and Co too low in energy beside many of their compounds, so one that has been made can seem unstable, most of all where that element is among its competing phases.", "r²SCAN can give a metal moments that are too large, or that the real one lacks, and can choose the wrong order."], "caution": "The crystal's structure or ground state is in some doubt; see the notes after the results.", "structure": {"cell": {"a": 6.137, "c": 8.912}, "sites": [["Mg", "2a", 0, 0, 0], ["Fe", "8i", 0.1659, 0.1659, 0.4198], ["Ge", "4c", 0, 0.5, 0], ["Ge", "8i", 0.1755, 0.1755, 0.7107]], "relaxed_in": "r²SCAN", "starting_structure": "a guess, made by putting other elements into another crystal's structure, and relaxing or resizing it with learned potentials"}, "values": {"mean_charges_e": {"Mg": 1.6, "Fe": -0.15, "Ge": -0.16}, "charges_of_unlike_sites_e": {"Ge1": -0.23, "Ge2": -0.13}, "mean_basin_volumes_Å3": {"Mg": 6.6, "Fe": 12.6, "Ge": 18.4}}, "ground_state": {"method": "r²SCAN", "program": "our DFT code", "energy_above_hull_meV_per_atom": 138, "magnetic_order": "antiferromagnetic"}, "notes_on_the_results": {"notes": ["The remaining notes are on the crystal's structure and ground state.", "In its magnetic order, a distortion strains the crystal by up to 0.4% and shifts atoms by up to 0.02 Å, which is averaged out in the structure that is given."]}, "run_times": {"this_property": ["Our DFT code, r²SCAN single point with Bader charges (22 atoms, 256 k-points, spin-polarised): 2.1 min on 16 vCPUs (AMD EPYC)."]}}